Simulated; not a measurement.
{"formula": "La8RhGe5", "space_group": "I-4", "property": "relaxed structure and formation energy", "method": {"name": "r²SCAN", "program": "dft", "known_error": "On alloys and other crystals with few anions or none in our tests, it missed measured formation enthalpies by 0.05 eV per atom and volumes by 1.5% on average. Its competing phases and elements may have used any of our builds. Put on one zero, their energies agreed within 0.13 meV per atom in nine of ten, but about one magnetic run in fifty ended in another state."}, "notes": ["A learned potential took the relaxation's first steps, and DFT finished it. No distortion of lower symmetry was looked for, except any that an order of spins or orbitals brings, so the crystal may be unstable against one.", "The hull is built from a list of measured and predicted phases of these elements, in the same method. Most of those were relaxed by a learned potential and then loosely by DFT, which in a few left the potential's cell as it was.", "In our tests the cohesive energies of 22 transition metals missed by 0.4 eV per atom on average, and a compound carries its elements' errors in proportion.", "The states at the Fermi level are averaged over about 0.1 eV.", "A label such as La1 counts that element's sites, in the structure's order.", "The formation energy is relative to double hcp La, fcc Rh and diamond Ge.", "Our list of phases has no other structure of this formula, so none was compared."], "caution": "Some of these results are doubtful; see the notes after them.", "values": {"formation_energy_eV_per_atom": -0.897, "energy_above_hull_meV_per_atom": 37, "cohesive_energy_eV_per_atom": 4.92, "band_gap_eV": 0.0, "states_at_fermi_level_per_eV_per_atom": 0.4, "unenhanced_sommerfeld_coefficient_mJ_per_K2_per_mol_of_atoms": 0.95, "density_g_per_cm3": 6.42, "volume_Å3_per_atom": 29.12, "magnetic_order": "ferromagnetic", "kind_of_order_is_decided_in_this_method": false, "net_moment_μB_per_formula_unit": 0.58, "dimensions_of_bonding": 3, "is_polar": false, "nearest_neighbours_Å": {"La–Rh": 2.89, "La–Ge": 3.05}, "neighbours": {"La1": "1 Rh at 2.89 Å, 5 Ge at 3.05 to 3.50 Å and 7 La at 3.65 to 4.16 Å", "La2": "5 Ge at 3.05 to 3.47 Å, 1 Rh at 3.51 Å and 5 La at 3.62 to 4.10 Å", "Rh": "8 La (4 at 2.89 and 4 at 3.51 Å)", "Ge1": "8 La (4 at 3.06 and 4 at 3.50 Å)", "Ge2": "8 La at 3.05 to 3.50 Å"}, "lowest_mixture_of_other_formulas": [{"formula": "La4Ge3", "space_group": "I-43d", "share_of_atoms": 0.833, "formation_energy_eV_per_atom": -0.974, "structure_is_by_analogy": true}, {"formula": "La4Rh3", "space_group": "I-43d", "share_of_atoms": 0.167, "formation_energy_eV_per_atom": -0.736, "structure_is_from": "the Materials Project"}], "energy_above_that_mixture_meV_per_atom": 37}, "structure": {"cell": {"a": 9.267, "c": 9.494}, "sites": [["La", "8g", 0.0624, 0.3002, 0.9437], ["La", "8g", 0.0668, 0.1838, 0.3161], ["Rh", "2a", 0, 0, 0], ["Ge", "2c", 0, 0.5, 0.25], ["Ge", "8g", 0.1205, 0.251, 0.6257]], "relaxed_in": "r²SCAN", "before_relaxation": {"source": "a calculated one from the Alexandria database", "space_group": "I-4", "cell": {"a": 9.268, "c": 9.434}, "sites": [["La", "8g", 0.0638, 0.3027, 0.9456], ["La", "8g", 0.0675, 0.1821, 0.314], ["Rh", "2a", 0, 0, 0], ["Ge", "2c", 0, 0.5, 0.25], ["Ge", "8g", 0.1202, 0.2511, 0.6258]]}}, "notes_on_the_results": {"notes": ["The relaxed crystal is itself among the listed phases, one from Alexandria.", "The magnetic order is undecided, since no order with opposed spins was tried. DFT often gives a metal weak moments that the real one lacks, so this one's may not be real."]}, "run_times": {"relaxation_and_ground_state": ["The learned potential PET-MAD, first guess at the structure, which DFT may not use (14 atoms): 11 s on 4 vCPUs (AMD EPYC).", "r²SCAN single point, 5 runs (14 atoms): from 27 s (96 k-points, light settings) to 4.0 min (6×6×6 k-mesh, spin-polarised) on 4 vCPUs (Intel Xeon), summing to 7.2 min.", "r²SCAN relaxation (14 atoms, 96 k-points, spin-polarised, 5 steps): 4.5 min on 4 vCPUs (Intel Xeon Platinum 8488C).", "r²SCAN single point with band energies (14 atoms, 6×6×6 k-mesh, bands at 89 k-points, spin-polarised): 4.7 min on 4 vCPUs (Intel Xeon 6975P-C).", "Together these used 67 vCPU-minutes."]}}